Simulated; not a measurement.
{"formula": "ZrS3", "space_group": "Cmcm", "property": "point defect", "of": {"defect": "Cl on S's site", "site": ["S", "4c", 0, 0.7233, 0.25]}, "method": {"name": "HSE06 supercell at one k-point, with the atoms held where r²SCAN+rVV10 left them after a search in PBEsol, and corrected for its size", "program": "VASP 6.6.1, with our DFT code for the band gap and the permittivities, and pydefect 0.10.1 for the correction"}, "notes": ["Charges from +1 to −1 were calculated, in a supercell of 48 atoms whose images lie 10.1 Å apart. There, at one mean-value k-point, away from Γ, VASP relaxed twelve defect structures with PBEsol, and then, with r²SCAN+rVV10, the best at each charge that the defect held. A relaxation stops, often at its first step in the second functional, once it is predicted to gain under 4 meV more in the first or 8 meV in the second, and that gain is counted. One that runs out of steps may have up to 50 meV left. The size correction (after Kumagai and Oba) uses a static permittivity of 5.6 to 15.1 by axis. Of two sites it is on the one that is lowest at a charge of +1, by 1.04 eV in PBEsol. Its other charges were started only there, and on another site its levels may differ.", "Only the nearest neighbours are listed, so longer bonds may be left out.", "The remaining notes are on the crystal's structure and ground state.", "The gap in r²SCAN+rVV10 is typically 20 to 30% too narrow, by our tests."], "caution": "Some of these results are doubtful; see the notes after them.", "structure": {"cell": {"a": 5.144, "b": 18.237, "c": 3.637}, "sites": [["Zr", "4c", 0, 0.1742, 0.25], ["S", "4c", 0, 0.7233, 0.25], ["S", "8g", 0.2015, 0.9118, 0.25]], "relaxed_in": "r²SCAN+rVV10", "starting_structure": "a calculated one from the Alexandria database"}, "values": {"host_band_gap_eV": 1.82, "stable_charges": [1, 0, -1], "transition_levels": [{"charges": "+1/0", "above_valence_band_eV": 1.69, "below_conduction_band_eV": 0.13, "kind": "shallow donor"}, {"charges": "0/-1", "above_valence_band_eV": 1.82, "below_conduction_band_eV": 0.0}]}, "ground_state": {"method": "r²SCAN+rVV10", "program": "our DFT code", "energy_above_hull_meV_per_atom": 7, "magnetic_order": "none"}, "notes_on_the_results": {"notes": ["VASP then ran HSE06 on three of the defect's structures and on the perfect cell, with the atoms held. Those are the states that were stable in r²SCAN or might become so, and the hybrid hasn't tested any other charge. The valence-band top is the perfect cell's highest level, moved by r²SCAN's step from its k-point to the true top, and the gap of 1.8 eV is HSE06's by our DFT code.", "As the Fermi level rises through the gap, the defect's charge goes from +1 to 0, then −1. (+1/0) is shallow: no deeper state of its electron was found, and a hydrogen-like model with a calculated band mass of 0.77 free-electron masses binds it by roughly 0.13 eV. (0/−1) lies 1.82 eV above the valence-band top and 0.00 eV below the conduction-band bottom.", "Counting from the valence-band top, the study from r²SCAN+rVV10's energies, in the same gap, has (+1/−1) at 1.59 eV.", "At a charge of +1, it has 4 Zr at 2.69 to 2.82 Å and 2 S at 3.27 Å, where S had 4 Zr at 2.61 to 2.72 Å and 2 S at 3.30 Å. At a charge of −1, it has 4 Zr at 2.65 to 2.90 Å, where S had 4 Zr at 2.61 to 2.72 Å.", "At a charge of −1 the extra electrons spread widely from each of the search's usual starting structures that settled in PBEsol, whose conduction band lies too low. So four distorted starting structures were relaxed again at a k-point where that band lies 0.46 eV higher. The lowest structure that kept those electrons localised was relaxed in r²SCAN+rVV10 at the usual k-point, and kept them there too.", "A shallow level's depth isn't the hybrid's own, since the model takes its mass and permittivity from the study in r²SCAN. The level (0/−1) lies so near the conduction-band bottom that the charge −1 may not be stable.", "The remaining notes are on the crystal's structure and ground state.", "The crystal lies 7 meV per atom above another structure of this formula, one from the Materials Project in space group P2_1/m."], "on_the_method": {"known_error": "Twenty donors' levels were 0.13 eV from measured ones on average, but the eight deeper than 0.1 eV were 0.3 off and the worst 1.2."}}, "run_times": {"this_property": ["Our DFT code, r²SCAN single point, 2 runs (8 atoms): 4 s (60 k-points) and 17 s (200 k-points) on 4 vCPUs.", "Our DFT code, r²SCAN single point with band energies, 2 runs (8 atoms, 60 k-points): 6 s (bands at 4 k-points) and 22 s (bands at 83 k-points) on 4 vCPUs.", "Our DFT code, HSE06 single point with band energies (8 atoms, 96 k-points, bands at 1 k-point): 38 s on 16 vCPUs (AMD EPYC).", "Our DFT code, r²SCAN single point with band energies (8 atoms, 140 k-points, bands at 4 k-points): 6 s on 4 vCPUs (AMD EPYC).", "Our DFT code, r²SCAN DFPT Γ-point phonons, permittivity and Born charges with their ground state (8 atoms, 120 k-points, further k-points of its own for the field's response): 26 s on 16 vCPUs (AMD EPYC).", "pydefect, finite-size charge corrections, 14 runs: 1 to 2 s each on 4 vCPUs, summing to 27 s.", "Its runs, timed or not, include those on the perfect crystal, and the semilocal search for the defect's structures."]}}